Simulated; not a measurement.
{"formula": "La4PdAu", "space_group": "P4/mcc", "property": "Mössbauer parameters", "of": {"nucleus": "197Au"}, "method": {"name": "r²SCAN", "program": "dft", "known_error": "Those of linear gold(I) were 11 to 38% too small, and those of square-planar gold(III) up to 1.9 mm/s off, most of all where the measured one is near zero. These runs use the DFT code's usual PAW data, as the ground state did."}, "notes": ["The hyperfine field rests on the calculated magnetic order, leaves out its orbital and dipolar parts, which can be as large, and isn't given as a value. It has hardly been tested at this nucleus, and may be several times off.", "Spin–orbit coupling is left out, which can move the gradients at and beside Au. In our tests it moved some heavy elements' by next to nothing, and Bi's in Bi₂Se₃ by over half.", "The gradients are those of the magnetic state, whose order, uneven filling of the orbitals or slight distortion can give a site a gradient or an asymmetry that the structure's symmetry forbids.", "The line was fitted to shifts from −1.47 to +2.45 mm/s, so one outside that range may be further off.", "The remaining notes are on the crystal's structure and ground state.", "r²SCAN can give a metal moments that are too large, or that the real one lacks, and can choose the wrong order."], "values": {"sites": {"Au": {"isomer_shift_mm_per_s": null, "quadrupole_splitting_mm_per_s": 0.38, "Vzz_1e21_V_per_m2": 3.63, "asymmetry": 0, "Vzz_axis": "along c (towards a neighbouring Au)", "contact_hyperfine_field_T": null}}}, "structure": {"cell": {"a": 7.399, "c": 6.637}, "sites": [["La", "8m", 0.1713, 0.3211, 0], ["Pd", "2a", 0, 0, 0.25], ["Au", "2c", 0.5, 0.5, 0.25]], "relaxed_in": "r²SCAN", "starting_structure": "a calculated one from the Alexandria database"}, "ground_state": {"method": "r²SCAN", "program": "dft", "energy_above_hull_meV_per_atom": 47, "magnetic_order": "antiferromagnetic"}, "notes_on_the_results": {"notes": ["The parameters are for atoms at rest. Velocities are for the γ ray of 77.3 keV. The splitting has the sign of eQVzz, for the ground level's tabulated quadrupole moment Q of +547 mb (Stone, IAEA, INDC(NDS)-0833, 2021).", "At Au the isomer shift comes out as +7.11 to +7.14 mm/s.", "At Au the calculation gives a contact hyperfine field of zero.", "By Löwdin's projections in the DFT code, Au's d orbitals hold 9.58 electrons, and dxy + dx²−y² − (dxz + dyz)/2 − dz² is −0.02, with z along the axis of Vzz. These counts move charge from anions to cations, so they compare only between sites with like neighbours, and to about 0.03 electron. A positive imbalance makes Vzz more positive, but uneven p orbitals, which aren't counted, often outweigh it.", "The isomer shift is against a source in Pt, from the density at the nucleus by a straight line that is fitted to the measured shifts of 12 sites. It misses those by nearly a fifth of their range, so the shift isn't given as a value."]}, "run_times": {"this_property": ["r²SCAN single point with electric field gradients (24 atoms, 294 k-points, spin-polarised): 14 min on 16 vCPUs (Intel Xeon).", "r²SCAN single point with electric field gradients on a coarser k-mesh as a check (24 atoms, 128 k-points, spin-polarised): 6.1 min on 16 vCPUs (Intel Xeon).", "r²SCAN single point, 2 runs (24 atoms, 128 k-points, spin-polarised): 2.1 to 3.4 min each on 16 vCPUs (AMD EPYC).", "Together these used 6.9 vCPU-hours."]}}